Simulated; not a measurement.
{"formula": "Rb2CoPd2S4", "space_group": "Fmmm", "property": "magnetic ground state among collinear orders", "method": {"name": "r²SCAN+rVV10", "program": "dft", "known_error": "On insulators without a U in our tests, it told rightly whether a magnet has a net moment or is an antiferromagnet in 124 of 135, missed measured ordered moments by 0.4 μB on average, and gave an order to 9 of 22 that really have none. Its competing phases and elements may have used any of our builds. Put on one zero, their energies agreed within 0.13 meV per atom in nine of ten, but about one magnetic run in fifty ended in another state."}, "notes": ["The moments are spins alone, and a site's is that within a sphere whose radius is about 0.4 of its atom's shortest bond.", "r²SCAN's large moments can open a gap in a chalcogenide or pnictide of Fe, Co or Ni that is really a metal, as FeSe is, though a real gap may also be over twice as wide."], "caution": "Some of these results are doubtful; see the notes after them.", "structure": {"cell": {"a": 6.238, "b": 10.057, "c": 13.486}, "sites": [["Rb", "8i", 0, 0, 0.34], ["Co", "4a", 0, 0, 0], ["Pd", "8e", 0.25, 0.25, 0], ["S", "16m", 0, 0.1606, 0.1124]], "relaxed_in": "r²SCAN+rVV10", "starting_structure": "a calculated one, made by putting other elements into a structure from the Materials Project or the Crystallography Open Database and relaxing it with the learned potential PET-OMat"}, "values": {"magnetic_order": "antiferromagnetic", "kind_of_order_is_decided_in_this_method": true, "net_moment_μB_per_formula_unit": 0.0, "site_moments_μB": {"Co": [1.08, -1.08]}, "list_of_orders": [{"order": "the ground state's order (spins opposed in all of the Co–Co pairs at 5.92 Å and none at 7.43 Å)", "energy_meV_per_magnetic_atom": -3.3}, {"order": "spins opposed in all of the Co–Co pairs at 5.92 Å and all at 7.43 Å", "energy_meV_per_magnetic_atom": -3.0}, {"order": "spins opposed in half of the Co–Co pairs at 5.92 Å and half at 7.43 Å", "energy_meV_per_magnetic_atom": -1.5}, {"order": "spins opposed in none of the Co–Co pairs at 5.92 Å and all at 7.43 Å", "energy_meV_per_magnetic_atom": -0.3}, {"order": "parallel spins", "energy_meV_per_magnetic_atom": 0}]}, "ground_state": {"method": "r²SCAN+rVV10", "program": "dft", "energy_above_hull_meV_per_atom": 21}, "notes_on_the_results": {"notes": ["By their coarse meshes of k-points, the list's energies can be several meV off.", "Spins are opposed in all of the Co–Co pairs at 5.92 Å and in none at 6.24 Å. The spins form alternating (010) layers, 5.0 Å apart.", "This is the lowest state found from ten collinear starts. The list's distances and energies, per Co, are from rougher runs with fewer k-points, on the structure relaxed from parallel spins. With the full k-points, and relaxed only where that promised a gain, this state lies 3.3 meV per Co below parallel spins. Relaxing this order promised next to no gain, so its structure is the one to which the parallel start relaxed. The list leaves out the state without moments, which lies at +631."]}}